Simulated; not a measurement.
{"property": "capture of carriers at a defect's level", "host": "wurtzite AlN", "formula": "AlN", "space_group": "P6_3mc", "defect": "Fe on a site of Al", "symbol": "Fe_Al", "level": "(0/-1)", "series": ["Capture at the levels of Fe_Al in wurtzite AlN", "Capture at the (0/-1) level of Fe_Al in wurtzite AlN, alone and with a neighbouring defect", "Capture at the (0/-1) level of defects on a site of Al in wurtzite AlN", "Capture at the (0/-1) level of Fe on a cation's site, in several hosts"], "method": "Every value is calculated by DFT, and not measured, in our plane-wave PAW DFT code. Each is under its method's name: the screened hybrid HSE06; DD-r²SCAN, which is r²SCAN with a share of 1/ε∞ = 0.236 of unscreened exact exchange; the middle-range hybrid HISS; or plain r²SCAN, whose gap is too narrow. The cell has 160 sites, on r²SCAN's lattice, with one mean-value k-point and smooth cutoffs centred on 480 eV (HSE06 and HISS) and 510 eV (DD-r²SCAN and r²SCAN). Each charge's start came from a search of many sites, shapes and spins in r²SCAN and HSE06, on an earlier build. HSE06 relaxed those starts. To find two states that a downhill path joins, one charge's structure is then given the other charge and relaxed. Each method relaxed both states at those spins, and followed each along the line through the minima, with closed shells kept unpolarised. Lower electronic states were searched for at both minima's structures, and not at the other points. The points take a looser SCF tolerance than the default, which moved a test's energy by under 0.2 meV. Where the carrier leaves its orbital on the defect, the difference of the two curves is extended as a straight line. Levels have Kumagai and Oba's correction (Phys. Rev. B 89, 195205), and count from that method's own band edges. The ions beyond the cell are added, as a second vibration that a point charge displaces, to the relaxation energies, Huang–Rhys factors, light, barriers and cross-sections. Cross-sections follow Alkauskas, Yan and Van de Walle (Phys. Rev. B 90, 075202), on each method's anharmonic curves. All take HSE06's electron–phonon coupling with the bands within 26 meV of the edge, uncorrected for the cell's charge, and a point charge's Sommerfeld factor at HSE06's harmonic mean mass. That analysis is by our own code. There is no spin–orbit coupling, dispersion term, vibrational entropy or narrowing of the gap by vibrations.", "lab_check": {"result": "This kind missed most of the marks that were set before it was compared with measurements. Only its levels passed. The figures are HSE06's, mostly for Si, Ge and GaN, and no gate oxide or silicon nitride was checked.", "levels": "Passed in HSE06 and DD-r²SCAN, and missed in the other two. 55 of 57 were found, and missed by 0.13 eV on average (10% of the gap), and by up to 0.67. DD-r²SCAN's missed by 0.13, HISS's by 0.18 and r²SCAN's by 0.28. Differences within a host missed by 0.14 eV, which is 90% of their mean size, though those over 0.2 eV had the right sign in 93% of pairs. The only three in oxides (Ga₂O₃ and ZnO) were all about 0.4 eV too shallow (34 to 71% of their depth). HSE06's gaps of GaN and AlN are 8% too narrow, and the other hybrids' 5 to 16% too wide. Oxides' gaps may be further off.", "relaxation_energies": "Missed. 20 were too large by 0.17 eV on average (53% of the measured mean), as an offset and not a factor, and the other hybrids' were larger still. In GaN about 0.07 eV of that comes from how the measured ones are defined. Changes within a host were good to 28%, and those over 0.1 eV had the right sign in 96% of pairs. Ten phonon energies were 37% too low, largely as they leave out the ions beyond the cell.", "light": "Missed. All 16 energies were too low, by 0.45 eV on average (17%; DD-r²SCAN's missed by 12% and HISS's by 11%) and by up to 1.3 in ZnO, though changes over 0.2 eV within a host all had the right sign. Ten widths in GaN were within 11% on average, but their order was unreliable.", "cross_sections": "Missed badly. 30 of 44 got a value. The 16 that release under three times their relaxation energy were off by a median factor of 10, and by up to 10⁵. The other 14 were off by a median factor of about 6,000, and by up to 10¹⁰ or more, nearly all too low, as were all 7 at attractive centres.", "barriers": "Missed. The cross-sections' own had a value for only 11, which missed by 0.02 eV on average, or as much as their size. Of the 16 classical barriers on the curves, 8 were under 0.1 eV, and the rest were 0.12 to 2.3 eV. So a high barrier or a small cross-section here doesn't show that the real capture is slow."}, "known_error": "A random sample, of 69 levels of 25 defects, was repeated in HSE06 in a cell about twice as large, at one k-point. In gaps over 2 eV the levels moved by 0.3% of the gap on average, the relaxation energies by 1.5% of their mean and the barriers by 5% of theirs. In narrower gaps those were 1.3%, 7% and 27%, the last mostly in a few cases. Cross-sections typically moved under twofold, but at worst by over 10⁵ (in Ge). By the later, fuller set of those repeats, about one in nine distances between the minima, and one in seven Huang–Rhys factors, moved by 10% or more. Searching 26 crossings in all coordinates changed their barriers by about 20% of their mean, and lowered 5 by over 0.1 eV. In a small cell, VASP's HSE06 repeated 172 sums of the two relaxation energies to 0.3% of their mean in the wider gaps, and to 0.5% in the narrower. In one more it ended in another electronic state, and was 55% higher. A barrier that rests on an extended curve is rough. Searching 61 defects again, with three times the random moves, found a lower state at 7 of their 183 stable charges (4%).", "definitions": "Q is the mass-weighted distance along the straight line from the higher charge's minimum (x = 0) to the lower's (x = 1). A charge's relaxation energy is its energy at the other's structure above its own minimum. Its phonon energy is from the cell's curvature along Q about that minimum, and its Huang–Rhys factor counts the phonons in its relaxation. A barrier on the curves is the least classical energy at which the two states meet, with the carrier at its band's edge. Tunnelling or a crossing off the line can make a real activation energy far lower, and a repulsive centre's field adds to it. Marcus's is (released − λ)²/4λ, for the mean relaxation energy λ, where the two are within twofold. A capture is inverted if it releases more than the final charge's relaxation energy. Light's energies are vertical ones, between the level and that band's edge. They're given where they lie in the gap and both charges keep the carrier on the defect, and don't show that it glows. A width is at half height, for a Gaussian. It takes one vibration along the line for all those in the cell, and so is narrower than they would give wherever soft and stiff ones both take part. A cross-section is for direct capture by many phonons alone, into one final structure, and is the coefficient over √(3kT/m), with the density-of-states mass. It leaves out capture through excited or hydrogen-like states, other vibrations, Auger capture and light, so a real one can be far larger. The carrier is taken to be in its band, though many oxides trap holes by themselves. A host's atom between the sites, with an empty site beside it, has sometimes just swung aside by about 1 Å, with its bonds whole. A small v is a vacancy.", "band_gap_eV": {"HSE06": 5.59, "DD-r²SCAN": 6.65, "HISS": 6.62, "r²SCAN": 4.91}, "level_above_valence_band_eV": {"HSE06": 3.35, "DD-r²SCAN": 3.94, "HISS": 3.51, "r²SCAN": 3.09}, "distance_between_the_minima_u½Å": {"HSE06": 0.79, "DD-r²SCAN": 0.81, "HISS": 0.83, "r²SCAN": 0.75}, "longest_move_of_an_atom_Å": {"HSE06": 0.1, "DD-r²SCAN": 0.11, "HISS": 0.11, "r²SCAN": 0.09}, "part_of_each_relaxation_energy_from_ions_beyond_the_cell_eV": 0.2, "states": [{"charge": 0, "net_spin_μB": 5, "structure_in_HSE06": "One Fe lies on a 4-fold site of Al, with 4 N at 1.95 to 1.97 Å.", "relaxation_energy_eV": {"HSE06": 0.7, "DD-r²SCAN": 0.74, "HISS": 0.77, "r²SCAN": 0.63}, "phonon_energy_meV": {"HSE06": 83, "DD-r²SCAN": 85, "HISS": 86, "r²SCAN": 82}, "Huang_Rhys_factor": {"HSE06": 7.7, "DD-r²SCAN": 8.1, "HISS": 8.4, "r²SCAN": 7.0}}, {"charge": -1, "net_spin_μB": 4, "structure_in_HSE06": "One Fe lies on a 4-fold site of Al, with 4 N at 2.02 to 2.07 Å.", "relaxation_energy_eV": {"HSE06": 0.68, "DD-r²SCAN": 0.72, "HISS": 0.76, "r²SCAN": 0.62}, "phonon_energy_meV": {"HSE06": 78, "DD-r²SCAN": 80, "HISS": 81, "r²SCAN": 78}, "Huang_Rhys_factor": {"HSE06": 7.9, "DD-r²SCAN": 8.3, "HISS": 8.7, "r²SCAN": 7.1}}], "electron_capture": {"reaction": "Fe_Al(0) + e⁻ → Fe_Al(-1)", "centre": "neutral", "energy_released_eV": {"HSE06": 2.24, "DD-r²SCAN": 2.71, "HISS": 3.11, "r²SCAN": 1.81}, "Marcus's_barrier_eV": {"HSE06": 0.88, "DD-r²SCAN": 1.33, "HISS": 1.79, "r²SCAN": 0.56}, "emitted_light_eV": {"HSE06": 1.56, "DD-r²SCAN": 1.98, "HISS": 2.35, "r²SCAN": 1.19}, "its_width_at_0_K_eV": {"HSE06": 0.58, "DD-r²SCAN": 0.6, "HISS": 0.62, "r²SCAN": 0.55}, "absorbed_light_that_frees_the_carrier_eV": {"HSE06": 2.94, "DD-r²SCAN": 3.45, "HISS": 3.88, "r²SCAN": 2.44}, "doubts_on_the_cross_section": "In HSE06 the capture releases over three times its relaxation energy, where one vibration gives far too little, and other routes usually take over.", "direct_multiphonon_cross_section_at_300_K_cm²": {"HSE06": 5.6e-24, "DD-r²SCAN": "under 1e-24", "HISS": "under 1e-24", "r²SCAN": 2.1e-22}, "in_HSE06": {"coupling_eV_per_u½Å": 0.0007, "coupling_taken_at": "Fe_Al(-1)", "Sommerfeld_factor_at_300_K": 1.0, "coefficient_at_300_K_cm³_per_s": 1.2e-16, "cross_section_cm²": {"150 K": 5.8e-24, "450 K": 9.4e-24}, "its_activation_energy_near_300_K_eV": 0.02}}, "hole_capture": {"reaction": "Fe_Al(-1) + h⁺ → Fe_Al(0)", "centre": "attractive", "energy_released_eV": {"HSE06": 3.35, "DD-r²SCAN": 3.94, "HISS": 3.51, "r²SCAN": 3.09}, "barrier_on_the_curves_eV": {"HSE06": "over 2.5", "DD-r²SCAN": "over 2.5", "HISS": "over 2.5", "r²SCAN": "over 2.5"}, "Marcus's_barrier_eV": {"HSE06": "over 2.5", "DD-r²SCAN": "over 2.5", "HISS": 2.46, "r²SCAN": 2.44}, "emitted_light_eV": {"HSE06": 2.66, "DD-r²SCAN": 3.2, "HISS": 2.74, "r²SCAN": 2.46}, "its_width_at_0_K_eV": {"HSE06": 0.59, "DD-r²SCAN": 0.6, "HISS": 0.62, "r²SCAN": 0.56}, "absorbed_light_that_frees_the_carrier_eV": {"HSE06": 4.03, "DD-r²SCAN": 4.66, "HISS": 4.27, "r²SCAN": 3.71}, "doubts_on_the_cross_section": "In HSE06 the capture releases over three times its relaxation energy, where one vibration gives far too little, and other routes usually take over. The coupling along the line is very weak, as it is where symmetry forbids it, so other vibrations, or a band just past the edge, may carry the capture. The coupling is that of one of several orbitals of nearly the same energy, so the carrier's own may differ. An attractive centre often captures much faster through its hydrogen-like states.", "direct_multiphonon_cross_section_at_300_K_cm²": {"HSE06": "under 1e-24", "DD-r²SCAN": "under 1e-24", "HISS": "under 1e-24", "r²SCAN": "under 1e-24"}, "in_HSE06": {"coupling_eV_per_u½Å": 0.0018, "coupling_taken_at": "Fe_Al(0)", "Sommerfeld_factor_at_300_K": 16.0}}, "agreement_between_methods": {"the_level_lies": {"in the gap's upper half": "HSE06, DD-r²SCAN, HISS and r²SCAN"}, "the_lower_barrier_on_the_curves_is": {"the electron's": "HSE06, DD-r²SCAN, HISS and r²SCAN"}, "the_electron's_capture_is": {"inverted": "HSE06, DD-r²SCAN, HISS and r²SCAN"}, "the_hole's_capture_is": {"inverted": "HSE06, DD-r²SCAN, HISS and r²SCAN"}, "range_of_λ_among_the_hybrids_as_percent_of_its_mean": 11}, "atoms_in_HSE06": {"orbital_that_takes_the_carrier": "By Löwdin's projections at x = 0.5 and one k-point, which can make like atoms differ, it has 90% on Fe1 (mostly d), and 0% on the half of the atoms that is furthest from the defect.", "bonds_and_near_distances_that_change_most_Å_from_0_to_-1": ["N4–Fe1 1.967 → 2.069", "N3–Fe1 1.954 → 2.037", "N1–Fe1 1.953 → 2.035", "N2–Fe1 1.953 → 2.020", "Al1–N4 1.883 → 1.840", "N3–Al2 1.878 → 1.837"], "columns": "atom | place at x = 0, in Å from the defect's middle | move to x = 1, in Å | moments at x = 0 and 1, in μB | Bader charges likewise", "nearest_atoms": ["Fe1 | 0.00 0.00 0.00 | 0.01 0.00 0.00 | 4.02 3.50 | 1.60 1.22", "N1 | -1.61 -0.93 -0.60 | -0.07 -0.03 -0.03 | 0.16 0.07 | -2.27 -2.35", "N2 | 1.61 -0.93 -0.60 | 0.06 -0.04 -0.01 | 0.16 0.07 | -2.27 -2.35", "N3 | 0.00 1.86 -0.60 | -0.01 0.07 -0.03 | 0.16 0.06 | -2.27 -2.35", "N4 | 0.00 0.00 1.97 | 0.01 -0.01 0.10 | 0.16 0.06 | -2.27 -2.36", "Al1 | 1.56 -0.90 2.51 | -0.01 0.00 0.01 | 0.02 0.01 | 2.48 2.48", "Al2 | -1.56 2.70 0.01 | 0.01 0.00 0.00 | 0.02 0.01 | 2.48 2.48"]}, "curves_in_HSE06": {"columns": "x | Q in u½Å | the cell's energy in eV above its own minimum, of Fe_Al(0) | of Fe_Al(-1). Brackets mark a point that the curve leaves out, as one charge's electrons are changing their state there or before it, and a dash one that wasn't obtained.", "points": ["-2.11 | -1.67 | 2.613 | 4.982", "-1.57 | -1.25 | 1.412 | 3.357", "-1.05 | -0.83 | 0.611 | 2.095", "-0.52 | -0.41 | 0.147 | 1.136", "0.00 | 0.00 | 0.000 | 0.481", "0.25 | 0.20 | 0.032 | 0.268", "0.50 | 0.40 | 0.127 | 0.118", "0.75 | 0.60 | 0.283 | 0.029", "1.00 | 0.79 | 0.496 | 0.000", "2.15 | 1.71 | 2.158 | 0.591", "2.79 | 2.22 | 3.498 | 1.389", "3.48 | 2.76 | 5.224 | 2.586"]}, "host_crystal": {"primitive_cell_Å": ["3.1071 0.0000 0.0000", "-1.5536 2.6908 0.0000", "0.0000 0.0000 4.9789"], "supercell_matrix": [[-4, 0, 0], [1, -2, 2], [2, 5, 0]], "nearest_image_Å": 12.4, "means_over_directions_in_r²SCAN": {"optical_permittivity": 4.24, "static_permittivity": 8.23, "mean_longitudinal_optical_phonon_meV": 113}, "masses_of_one_band_and_valley_in_HSE06": {"electron": {"density_of_states": 0.3, "harmonic_mean": 0.3}, "hole": {"density_of_states": 1.6, "harmonic_mean": 0.64}}}, "run_times": ["HSE06 relaxation and search for lower electronic states in our DFT code, 2 runs (160 atoms): 203 to 455 s each on 32 vCPUs (AMD EPYC).", "HSE06 relaxation and search for lower electronic states in our DFT code (160 atoms): 36 s on one H100.", "HSE06 in our DFT code: both charges' relaxations, the points of both curves, and the searches for lower electronic states (160 atoms): 171 s on one H100.", "HSE06 relaxation of the perfect supercell, and band edges in the primitive cell, in our DFT code (160 atoms): 16 s on one H200.", "HSE06 electron–phonon couplings with the band edges in our DFT code (160 atoms): 118 s on one H100.", "DD-r²SCAN in our DFT code: both charges' relaxations, the points of both curves, and the searches for lower electronic states (160 atoms): 210 s on one H100.", "DD-r²SCAN relaxation of the perfect supercell, and band edges in the primitive cell, in our DFT code (160 atoms): 17 s on one H200.", "HISS in our DFT code: both charges' relaxations, the points of both curves, and the searches for lower electronic states (160 atoms): 230 s on one H100.", "HISS relaxation of the perfect supercell, and band edges in the primitive cell, in our DFT code (160 atoms): 34 s on one H200.", "r²SCAN in our DFT code: both charges' relaxations, the points of both curves, and the searches for lower electronic states (160 atoms): 619 s on 32 vCPUs (AMD EPYC).", "r²SCAN relaxation of the perfect supercell, and band edges in the primitive cell, in our DFT code (160 atoms): 12 s on one H200."]}